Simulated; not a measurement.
{"formula": "Ca2NiMnO6", "space_group": "P312", "property": "band gap and magnetic moments under pressure", "method": {"name": "r²SCAN+U (U = 2.4 eV on Ni and 1.7 eV on Mn), from cells of slightly less and more volume with the shape and atoms relaxed, at 0 K", "program": "dft", "known_error": "In our tests of r²SCAN on nine mostly stiff crystals without moments, the gap's dE/d ln V was on average 1.0 eV from the measured one and its dE/dP 7 meV per GPa, though a soft crystal's error per GPa can be many times that, and those tests say nothing of a magnet's slopes."}, "notes": ["The remaining notes are on the crystal's structure and ground state.", "In our tests on oxides, the gap in r²SCAN with a U missed measured ones by 0.5 eV on average, and was about as often too wide as too narrow.", "r²SCAN+U can choose the wrong magnetic order, or give one to a crystal that really has none."], "caution": "The crystal's structure or ground state is in some doubt; see the notes after the results.", "values": {"gap_slope_with_pressure_meV_per_GPa": 11.9, "gap_slope_with_log_volume_eV": -1.38, "least_direct_gap_slope_with_log_volume_eV": -1.08, "log_moment_slope_with_log_volume": 0.21, "hydrostatic_bulk_modulus_GPa": 116}, "structure": {"cell": {"a": 5.423, "c": 4.88}, "sites": [["Ca", "1a", 0, 0, 0], ["Ca", "1d", "1/3", "2/3", 0.5], ["Ni", "1e", "2/3", "1/3", 0], ["Mn", "1f", "2/3", "1/3", 0.5], ["O", "6l", 0.4012, 0.0679, 0.2479]], "relaxed_in": "r²SCAN+U (U = 2.4 eV on Ni and 1.7 eV on Mn)", "starting_structure": "a calculated one from the Alexandria database"}, "ground_state": {"method": "r²SCAN+U", "program": "dft", "energy_above_hull_meV_per_atom": 23, "band_gap_eV": 1.82, "magnetic_order": "ferromagnetic", "kind_of_order_is_decided_in_this_method": false}, "notes_on_the_results": {"notes": ["With 2% less and more volume (steps of 0.02 in ln V), and the shape and atoms relaxed, in the same magnetic order, the pressure changes by +2.42 and −2.21 GPa, which is a bulk modulus of 116 GPa. Each 1% of volume changes a by 0.40% and c by 0.21%.", "The r²SCAN+U gap changes by +28 meV when squeezed and by −28 meV when stretched, so dE/d ln V is −1.38 eV and dE/dP is 11.9 meV per GPa.", "The least direct gap changes by +21 meV when squeezed and by −22 meV when stretched, so its dE/d ln V is −1.08 eV and its dE/dP is 9.3 meV per GPa.", "The integral of the spin density's size, which is 0.35 μB per atom, changes by −0.42% when squeezed and by +0.42% when stretched, so d ln m/d ln V is 0.21. The net moment doesn't change.", "The remaining notes are on the crystal's structure and ground state.", "The magnetic order is undecided, since the lowest states are too close to rank with confidence.", "The gap depends on the order: in r²SCAN+U and on the same k-points, another state, with opposed spins and no net moment, has a gap that is 0.05 eV wider."]}, "run_times": {"this_property": ["r²SCAN+U relaxation in a fixed cell, 5 runs (10 atoms, 392 k-points, spin-polarised): from 13 s (1 step) to 24 s (3 steps) on 16 vCPUs (AMD EPYC), summing to 89 s.", "r²SCAN+U single point with band energies, 3 runs (10 atoms, 392 k-points, bands at 41 k-points, spin-polarised): 13 to 16 s each on 16 vCPUs (AMD EPYC), summing to 44 s.", "Together these used 35 vCPU-minutes."]}}